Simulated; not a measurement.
{"formula": "Sr4InAl", "space_group": "P-1", "property": "Bader charges", "method": {"name": "r²SCAN, with Bader's analysis of the density", "program": "our DFT code", "known_error": "In our tests on over 100 crystals, our DFT code's and VASP's mean charges of an element differed by 0.01 e in the median, and by about 0.3 e at most, in perchlorates, where our DFT code's match a calculation with all the electrons."}, "notes": ["Sites are numbered by element in the order of the structure's list, and are given only where an element's atoms differ by 0.05 e or more.", "A Bader charge is not an oxidation state: in a salt it's usually smaller, and in an alloy it also counts how the atoms share the space.", "Our own script averages the atoms' charges, and gives any maximum of the density on a bond between two like atoms of a non-metal or metalloid to those atoms.", "Electrons between the atoms, as in an electride, count as an atom's unless the density has a maximum there."], "caution": "The crystal's structure or ground state is in some doubt; see the notes after the results.", "structure": {"cell": {"a": 7.097, "b": 8.942, "c": 9.368, "alpha": 113.96, "beta": 101.83, "gamma": 102.89}, "sites": [["Sr", "2i", 0.03, 0.3572, 0.2587], ["Sr", "2i", 0.201, 0.8701, 0.3268], ["Sr", "2i", 0.3938, 0.3988, 0.672], ["Sr", "2i", 0.3985, 0.165, 0.9468], ["In", "2i", 0.4064, 0.7771, 0.6446], ["Al", "2i", 0.1791, 0.4868, 0.9927]], "relaxed_in": "r²SCAN", "starting_structure": "a calculated one from the Alexandria database"}, "values": {"mean_charges_e": {"Sr": 1.17, "In": -2.74, "Al": -1.95}, "charges_of_unlike_sites_e": {"Sr1": 1.21, "Sr2": 1.21, "Sr3": 1.11, "Sr4": 1.16}, "mean_basin_volumes_Å3": {"Sr": 28.6, "In": 80.9, "Al": 54.6}}, "ground_state": {"method": "r²SCAN", "program": "our DFT code", "energy_above_hull_meV_per_atom": 59, "magnetic_order": "antiferromagnetic"}, "notes_on_the_results": {"notes": ["The remaining notes are on the crystal's structure and ground state.", "The crystal's relaxation began in space group C2/c with 12 atoms in the primitive cell, and didn't keep that symmetry.", "DFT often gives a metal weak moments that the real one lacks, so this one's may not be real.", "Against the structure on which the magnetic orders were first compared, the lowest one's relaxation strains the crystal by up to 5.0% and shifts atoms by up to 0.45 Å."]}, "run_times": {"this_property": ["Our DFT code, r²SCAN single point with Bader charges (24 atoms, 105 k-points, spin-polarised): 5.1 min on 16 vCPUs (AMD EPYC)."]}}